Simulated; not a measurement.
{"formula": "Ti3GaAl2", "space_group": "Cmmm", "property": "Bader charges", "method": {"name": "r²SCAN, with Bader's analysis of the density", "program": "our DFT code", "known_error": "In our tests on over 100 crystals, our DFT code's and VASP's mean charges of an element differed by 0.01 e in the median, and by about 0.3 e at most, in perchlorates, where our DFT code's match a calculation with all the electrons."}, "notes": ["Sites are numbered by element in the order of the structure's list, and are given only where an element's atoms differ by 0.05 e or more.", "A Bader charge is not an oxidation state: in a salt it's usually smaller, and in an alloy it also counts how the atoms share the space.", "Our own script averages the atoms' charges, and gives any maximum of the density on a bond between two like atoms of a non-metal or metalloid to those atoms.", "Electrons between the atoms, as in an electride, count as an atom's unless the density has a maximum there."], "values": {"mean_charges_e": {"Ti": 0.83, "Ga": -1.22, "Al": -0.63}, "charges_of_unlike_sites_e": {"Al1": -0.27, "Al2": -0.73, "Al3": -0.76}, "mean_basin_volumes_Å3": {"Ti": 12.6, "Ga": 20.4, "Al": 18.4}}, "structure": {"cell": {"a": 3.965, "b": 11.904, "c": 8.056}, "sites": [["Ti", "4k", 0, 0, 0.248], ["Ti", "8n", 0, 0.3329, 0.2462], ["Ga", "4i", 0, 0.164, 0], ["Al", "2b", 0.5, 0, 0], ["Al", "2c", 0.5, 0, 0.5], ["Al", "4j", 0, 0.167, 0.5]], "relaxed_in": "r²SCAN", "starting_structure": "a calculated one from the Alexandria database"}, "ground_state": {"method": "r²SCAN", "program": "our DFT code", "energy_above_hull_meV_per_atom": 9, "magnetic_order": "none"}, "run_times": {"this_property": ["Our DFT code, r²SCAN single point with Bader charges (12 atoms, 432 k-points): 35 s on 4 vCPUs (AMD EPYC)."]}}